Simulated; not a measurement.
{"material": "amorphous Mg₀.₉La₀.₁O₀.₆₄N₀.₂₇ on Si", "family": "amorphous insulators on silicon, germanium and other cubic channels", "design": {"channel": "Si", "host": "Mg", "guest": "La", "share": 0.1, "nitrogen": 0.3}, "what": "one periodic stack of amorphous Mg₀.₉La₀.₁O₀.₆₄N₀.₂₇ and Si(001), with two interfaces", "formula": "La8Mg71N26O60Si88", "method": "A stack is periodic, with two abrupt interfaces on Si(001), and has no native oxide, interlayer, hydrogen or fixed charge. The insulator has just enough extra anions to take the electrons of the faces' cut bonds. The insulator was melted and quenched between the faces by the learned potential PET-MAD, with every mass set to 25 u, under restraints that keep the channel whole, its back bonds free of anions, the anions apart and the film unpolarised. Then r²SCAN relaxed it for up to about eight steps at one k-point, with the channel's inner planes held, and lined up the two sides by the potentials at their atoms. The insulator's edges are medians over 6 cells of the glass alone, which PET-MAD quenched and r²SCAN relaxed. They are from PBE0 with 1/ε∞ of exact exchange, in one snapshot of PET-MAD's zero-point and 300 K vibrations. The channel's edges are HSE06's at r²SCAN's lattice, with the valence edge raised as spin–orbit coupling raises r²SCAN's. The code is our DFT code, but for the channel's lattice and spin–orbit shift and the glass's ε∞, which are VASP's.", "check_against_measurements": {"summary": "This method failed its check, against internal photoemission from one group on 12 channels and photoemission from seven groups on silicon. Between channels, a change in the insulator's conduction edge over the channel's valence edge was 0.68 eV off (root mean square), where 0.5 was allowed and predicting no change gives 0.70. A change of insulator was 0.69 eV off for electrons, against 0.64, and 0.87 for holes, against 0.92. Without silica, both were about twice as far off as predicting no change. Against internal photoemission, the conduction edges of insulators other than silica lay 0.5 eV too low on silicon, on average, and 0.5 eV too high on germanium. Barriers for holes were 0.7 eV too high on average, and Al₂O₃'s and HfO₂'s on silicon 0.9 to 2.3 eV too high. Nine of the alloy channels weren't compared, SiGe among them. The channel's gap, which the barrier for electrons subtracts, is unchecked, as are the density, the permittivity and the bonds.", "properties": {}}, "caveats": ["The potential feels no long-range field, and it sets where the ions near the interface end up, and so the interface's dipole. Melting eight pairs again in r²SCAN moved their mean barriers by up to 0.7 eV, and the standard errors leave that out.", "A stack has a gap if r²SCAN gives it over 0.3 eV at its one k-point. The others are averaged in, and the mean is unsound if they are the majority.", "By our own rule, a cell is partly crystallised if its cations' strongest Bragg peak is over half a perfect crystal's. Glassy ones have 0.15 to 0.4 of it, and some lie between.", "The hybrid's gaps of these glasses can miss those of real films by about 2 eV either way. Silica's is 9.9 eV against a measured 8.9 (Afanas'ev and Stesmans, 2000)."], "against_photoemission": "This very pair wasn't compared. In the check's MgO on Si, the insulator's conduction edge over the channel's valence edge is 0.80 eV below one group's measured value, and the barrier for holes is 0.31 eV above what follows from that group's gap of the insulator. Nitrogen moves the valence edge, and this design may miss by another amount.", "this_stack": {"electron_barrier_ev": 0.691, "hole_barrier_ev": 1.389, "r2scan_gap_at_one_k_point_ev": 1.089}, "mean_of_all_stacks": {"electron_barrier_ev": 0.457, "hole_barrier_ev": 1.623, "percent_with_a_gap": 80.0}, "partly_crystallised": false, "strongest_bragg_peak_of_the_cations": 0.22, "mean_atom_of_the_channel_faces": {"bonds_to_insulator_anions": 2.0, "bonds_to_insulator_cations": 0.312, "bonds_along_the_face": 0.0, "share_with_under_four_bonds": 0.0}, "largest_force_left_ev_angstrom": 0.04, "quench_ps": 13.8, "structure_from_learned_potential": {"lattice_angstrom": [[10.88, 0.0, 0.0], [0.0, 10.88, 0.0], [0.0, 0.0, 34.06]], "sites_fractional": [["Si", 0.0182, 0.0044, 0.3962], ["Si", 0.2171, 0.2332, 0.3997], ["Si", 0.0154, 0.5265, 0.4048], ["Si", 0.2291, 0.7341, 0.3987], ["Si", 0.5145, 0.0226, 0.4009], ["Si", 0.7273, 0.2236, 0.4025], ["Si", 0.5234, 0.5169, 0.3966], ["Si", 0.7249, 0.7384, 0.4034], ["Si", 0.1159, 0.3818, 0.3612], ["Si", 0.3717, 0.1317, 0.3617], ["Si", 0.1298, 0.8715, 0.3562], ["Si", 0.3719, 0.6228, 0.3603], ["Si", 0.6312, 0.3711, 0.3595], ["Si", 0.8722, 0.1236, 0.3614], ["Si", 0.614, 0.8724, 0.3612], ["Si", 0.8736, 0.6294, 0.362], ["Si", 0.9973, 0.2505, 0.3207], ["Si", 0.2544, 0.0033, 0.3194], ["Si", 0.997, 0.7484, 0.3193], ["Si", 0.2486, 0.4965, 0.3203], ["Si", 0.4996, 0.2511, 0.3202], ["Si", 0.7469, 0.9965, 0.3213], ["Si", 0.4957, 0.7477, 0.3198], ["Si", 0.7536, 0.5011, 0.3204], ["Si", 0.125, 0.125, 0.2795], ["Si", 0.375, 0.375, 0.2795], ["Si", 0.125, 0.625, 0.2795], ["Si", 0.375, 0.875, 0.2795], ["Si", 0.625, 0.125, 0.2795], ["Si", 0.875, 0.375, 0.2795], ["Si", 0.625, 0.625, 0.2795], ["Si", 0.875, 0.875, 0.2795], ["Si", 0.0, 0.0, 0.2396], ["Si", 0.25, 0.25, 0.2396], ["Si", 0.0, 0.5, 0.2396], ["Si", 0.25, 0.75, 0.2396], ["Si", 0.5, 0.0, 0.2396], ["Si", 0.75, 0.25, 0.2396], ["Si", 0.5, 0.5, 0.2396], ["Si", 0.75, 0.75, 0.2396], ["Si", 0.125, 0.375, 0.1996], ["Si", 0.375, 0.125, 0.1996], ["Si", 0.125, 0.875, 0.1996], ["Si", 0.375, 0.625, 0.1996], ["Si", 0.625, 0.375, 0.1996], ["Si", 0.875, 0.125, 0.1996], ["Si", 0.625, 0.875, 0.1996], ["Si", 0.875, 0.625, 0.1996], ["Si", 0.0, 0.25, 0.1597], ["Si", 0.25, 0.0, 0.1597], ["Si", 0.0, 0.75, 0.1597], ["Si", 0.25, 0.5, 0.1597], ["Si", 0.5, 0.25, 0.1597], ["Si", 0.75, 0.0, 0.1597], ["Si", 0.5, 0.75, 0.1597], ["Si", 0.75, 0.5, 0.1597], ["Si", 0.125, 0.125, 0.1198], ["Si", 0.375, 0.375, 0.1198], ["Si", 0.125, 0.625, 0.1198], ["Si", 0.375, 0.875, 0.1198], ["Si", 0.625, 0.125, 0.1198], ["Si", 0.875, 0.375, 0.1198], ["Si", 0.625, 0.625, 0.1198], ["Si", 0.875, 0.875, 0.1198], ["Si", 0.0005, 0.0031, 0.0779], ["Si", 0.2484, 0.2492, 0.0778], ["Si", 0.0066, 0.4948, 0.0818], ["Si", 0.2564, 0.7451, 0.0799], ["Si", 0.5004, 0.9977, 0.0792], ["Si", 0.7484, 0.2526, 0.0791], ["Si", 0.499, 0.5012, 0.0785], ["Si", 0.7494, 0.7521, 0.0798], ["Si", 0.1191, 0.3741, 0.0372], ["Si", 0.3766, 0.123, 0.0384], ["Si", 0.1329, 0.871, 0.0415], ["Si", 0.3816, 0.6264, 0.036], ["Si", 0.6234, 0.3791, 0.0382], ["Si", 0.8732, 0.1321, 0.0377], ["Si", 0.6243, 0.8727, 0.0379], ["Si", 0.8895, 0.6285, 0.0454], ["Si", 0.959, 0.2815, 0.9929], ["Si", 0.2715, 0.9683, 0.9995], ["Si", 0.0288, 0.7281, 0.0026], ["Si", 0.2316, 0.5209, 0.999], ["Si", 0.5207, 0.2308, 0.9977], ["Si", 0.7282, 0.023, 0.0007], ["Si", 0.491, 0.7649, 0.992], ["Si", 0.7715, 0.5047, 0.0066], ["N", 0.8371, 0.601, 0.5279], ["Mg", 0.8729, 0.4339, 0.5545], ["N", 0.0072, 0.8638, 0.6635], ["O", 0.9924, 0.1574, 0.4916], ["La", 0.6301, 0.3613, 0.8569], ["Mg", 0.5786, 0.7969, 0.8902], ["Mg", 0.9805, 0.6246, 0.7852], ["O", 0.0431, 0.2165, 0.6487], ["La", 0.0753, 0.1598, 0.7907], ["O", 0.7197, 0.9439, 0.626], ["N", 0.4211, 0.4357, 0.6614], ["O", 0.9691, 0.7828, 0.9627], ["N", 0.7183, 0.6793, 0.6789], ["O", 0.8643, 0.4033, 0.9843], ["Mg", 0.8014, 0.9622, 0.5716], ["O", 0.6397, 0.5207, 0.609], ["N", 0.6997, 0.1177, 0.8815], ["Mg", 0.2954, 0.6868, 0.5901], ["N", 0.9771, 0.2653, 0.8419], ["O", 0.6848, 0.8037, 0.5579], ["O", 0.2003, 0.0009, 0.6004], ["O", 0.037, 0.3951, 0.5267], ["Mg", 0.0499, 0.5641, 0.6219], ["Mg", 0.3441, 0.4203, 0.9054], ["Mg", 0.0648, 0.8777, 0.609], ["Mg", 0.5882, 0.8241, 0.7954], ["Mg", 0.9699, 0.7649, 0.442], ["Mg", 0.5901, 0.8359, 0.6054], ["Mg", 0.0687, 0.912, 0.8536], ["O", 0.2704, 0.7395, 0.7079], ["O", 0.6315, 0.6177, 0.4124], ["Mg", 0.2128, 0.1626, 0.6312], ["O", 0.5885, 0.7022, 0.8409], ["Mg", 0.3608, 0.8902, 0.4811], ["Mg", 0.8805, 0.3767, 0.7941], ["O", 0.5342, 0.7268, 0.9471], ["Mg", 0.6834, 0.2129, 0.5736], ["Mg", 0.6089, 0.7912, 0.7148], ["Mg", 0.6717, 0.0453, 0.6721], ["O", 0.1313, 0.6285, 0.9837], ["N", 0.2794, 0.0456, 0.5086], ["Mg", 0.8045, 0.9822, 0.9061], ["N", 0.4489, 0.2299, 0.7473], ["Mg", 0.3981, 0.6029, 0.524], ["Mg", 0.0374, 0.3715, 0.6881], ["Mg", 0.3465, 0.6746, 0.7589], ["O", 0.7677, 0.2819, 0.4451], ["O", 0.4742, 0.9858, 0.4482], ["O", 0.2989, 0.1203, 0.6776], ["Mg", 0.367, 0.3858, 0.6071], ["O", 0.271, 0.4667, 0.9565], ["O", 0.9791, 0.0044, 0.8937], ["O", 0.7261, 0.6038, 0.974], ["Mg", 0.7552, 0.7619, 0.5071], ["O", 0.9992, 0.7663, 0.8251], ["Mg", 0.8241, 0.1454, 0.8357], ["La", 0.3352, 0.8959, 0.6659], ["O", 0.7558, 0.7996, 0.9009], ["Mg", 0.3004, 0.1901, 0.8452], ["Mg", 0.3157, 0.8791, 0.8443], ["Mg", 0.3743, 0.1833, 0.5521], ["Mg", 0.1462, 0.4246, 0.7668], ["N", 0.1042, 0.5372, 0.6758], ["Mg", 0.6808, 0.9704, 0.4558], ["N", 0.1852, 0.8021, 0.8921], ["N", 0.7709, 0.7948, 0.4483], ["O", 0.1114, 0.7058, 0.5891], ["O", 0.3283, 0.5218, 0.5717], ["Mg", 0.1689, 0.6646, 0.8401], ["Mg", 0.1489, 0.0925, 0.4665], ["O", 0.5252, 0.7011, 0.7564], ["N", 0.9517, 0.4671, 0.446], ["Mg", 0.9905, 0.5522, 0.4959], ["O", 0.2082, 0.0271, 0.8338], ["O", 0.4638, 0.2669, 0.9534], ["N", 0.0098, 0.2566, 0.9474], ["N", 0.7499, 0.3305, 0.6672], ["Mg", 0.2847, 0.5392, 0.6908], ["Mg", 0.5962, 0.154, 0.9277], ["O", 0.4299, 0.2878, 0.5063], ["N", 0.808, 0.0717, 0.7105], ["N", 0.8058, 0.5573, 0.7927], ["Mg", 0.4244, 0.5919, 0.8466], ["O", 0.3803, 0.8679, 0.9823], ["Mg", 0.5477, 0.3778, 0.5395], ["Mg", 0.8046, 0.6624, 0.7341], ["Mg", 0.6762, 0.6145, 0.5624], ["Mg", 0.2056, 0.6815, 0.4767], ["Mg", 0.3233, 0.892, 0.9232], ["O", 0.0044, 0.9466, 0.4417], ["O", 0.733, 0.3265, 0.529], ["Mg", 0.9116, 0.8488, 0.781], ["N", 0.11, 0.6488, 0.4176], ["O", 0.974, 0.7315, 0.7415], ["O", 0.7842, 0.9507, 0.9633], ["La", 0.006, 0.0489, 0.695], ["O", 0.5001, 0.4915, 0.8943], ["O", 0.2911, 0.7909, 0.4391], ["N", 0.4332, 0.7591, 0.6234], ["Mg", 0.8252, 0.822, 0.6586], ["Mg", 0.5522, 0.0473, 0.8505], ["Mg", 0.1579, 0.6202, 0.9168], ["O", 0.3151, 0.7683, 0.5249], ["O", 0.0424, 0.725, 0.4935], ["Mg", 0.7876, 0.7713, 0.9567], ["Mg", 0.5869, 0.3582, 0.6384], ["O", 0.7364, 0.2584, 0.796], ["Mg", 0.1234, 0.4079, 0.8531], ["O", 0.4518, 0.9253, 0.8825], ["Mg", 0.6153, 0.556, 0.9312], ["O", 0.23, 0.308, 0.8063], ["O", 0.7645, 0.0205, 0.5044], ["Mg", 0.4683, 0.0498, 0.7415], ["N", 0.9926, 0.3126, 0.744], ["Mg", 0.8044, 0.1965, 0.4938], ["Mg", 0.352, 0.3972, 0.4662], ["Mg", 0.5673, 0.1988, 0.7893], ["Mg", 0.2092, 0.4239, 0.5421], ["Mg", 0.3924, 0.1495, 0.4718], ["Mg", 0.3854, 0.3743, 0.7784], ["O", 0.4925, 0.4531, 0.4382], ["O", 0.2577, 0.5371, 0.8726], ["N", 0.6259, 0.1258, 0.9843], ["O", 0.0122, 0.534, 0.8956], ["Mg", 0.9118, 0.4125, 0.9226], ["O", 0.9011, 0.0185, 0.7981], ["Mg", 0.6186, 0.5851, 0.791], ["La", 0.2288, 0.2308, 0.9606], ["O", 0.8477, 0.1582, 0.584], ["La", 0.0505, 0.1517, 0.5606], ["O", 0.5664, 0.5485, 0.5201], ["O", 0.3204, 0.7251, 0.8145], ["O", 0.2619, 0.521, 0.4943], ["La", 0.7184, 0.4829, 0.4689], ["N", 0.5719, 0.0078, 0.7918], ["Mg", 0.8802, 0.275, 0.6297], ["O", 0.296, 0.4996, 0.7474], ["Mg", 0.0712, 0.9054, 0.9323], ["O", 0.1215, 0.1112, 0.4071], ["O", 0.742, 0.8242, 0.7599], ["N", 0.2379, 0.2615, 0.4484], ["O", 0.0909, 0.5248, 0.81], ["N", 0.5139, 0.2636, 0.5878], ["La", 0.8461, 0.6398, 0.8625], ["N", 0.9859, 0.9285, 0.5535], ["O", 0.5295, 0.9479, 0.6966], ["Mg", 0.3904, 0.2755, 0.6952], ["Mg", 0.9388, 0.9748, 0.496], ["Mg", 0.9862, 0.7371, 0.5471], ["O", 0.2355, 0.2715, 0.5813], ["O", 0.7545, 0.4773, 0.9011], ["Mg", 0.7429, 0.0101, 0.7631], ["Mg", 0.802, 0.2603, 0.72], ["O", 0.4765, 0.2126, 0.8443], ["N", 0.2107, 0.0136, 0.9565], ["Mg", 0.5242, 0.6029, 0.6464], ["N", 0.639, 0.1037, 0.4152], ["Mg", 0.7771, 0.5146, 0.6485], ["Mg", 0.0848, 0.7157, 0.6972], ["O", 0.2279, 0.2709, 0.8933], ["Mg", 0.034, 0.1788, 0.8926], ["Mg", 0.2208, 0.9167, 0.547], ["O", 0.9153, 0.4502, 0.6096], ["Mg", 0.0521, 0.3261, 0.4702], ["O", 0.5036, 0.4655, 0.811]]}, "structure_after_r2scan": {"lattice_angstrom": [[10.88, 0.0, 0.0], [0.0, 10.88, 0.0], [0.0, 0.0, 34.06]], "sites_fractional": [["Si", 0.0185, 0.0061, 0.3956], ["Si", 0.217, 0.2343, 0.3992], ["Si", 0.0133, 0.5279, 0.4041], ["Si", 0.2281, 0.7351, 0.3983], ["Si", 0.5135, 0.024, 0.4005], ["Si", 0.7276, 0.2251, 0.4017], ["Si", 0.5231, 0.5177, 0.3958], ["Si", 0.724, 0.7403, 0.4028], ["Si", 0.1148, 0.3824, 0.3613], ["Si", 0.3709, 0.1331, 0.3615], ["Si", 0.1291, 0.872, 0.356], ["Si", 0.371, 0.6236, 0.3603], ["Si", 0.6309, 0.3724, 0.359], ["Si", 0.8717, 0.1242, 0.3612], ["Si", 0.6125, 0.8738, 0.361], ["Si", 0.8723, 0.6308, 0.3618], ["Si", 0.9978, 0.2499, 0.3203], ["Si", 0.2538, 0.0036, 0.3191], ["Si", 0.997, 0.7483, 0.319], ["Si", 0.2484, 0.4964, 0.32], ["Si", 0.4999, 0.2514, 0.3198], ["Si", 0.7468, 0.9968, 0.3209], ["Si", 0.4959, 0.7475, 0.3195], ["Si", 0.7534, 0.5019, 0.3198], ["Si", 0.125, 0.125, 0.2795], ["Si", 0.375, 0.375, 0.2795], ["Si", 0.125, 0.625, 0.2795], ["Si", 0.375, 0.875, 0.2795], ["Si", 0.625, 0.125, 0.2795], ["Si", 0.875, 0.375, 0.2795], ["Si", 0.625, 0.625, 0.2795], ["Si", 0.875, 0.875, 0.2795], ["Si", 0.0, 0.0, 0.2396], ["Si", 0.25, 0.25, 0.2396], ["Si", 0.0, 0.5, 0.2396], ["Si", 0.25, 0.75, 0.2396], ["Si", 0.5, 0.0, 0.2396], ["Si", 0.75, 0.25, 0.2396], ["Si", 0.5, 0.5, 0.2396], ["Si", 0.75, 0.75, 0.2396], ["Si", 0.125, 0.375, 0.1996], ["Si", 0.375, 0.125, 0.1996], ["Si", 0.125, 0.875, 0.1996], ["Si", 0.375, 0.625, 0.1996], ["Si", 0.625, 0.375, 0.1996], ["Si", 0.875, 0.125, 0.1996], ["Si", 0.625, 0.875, 0.1996], ["Si", 0.875, 0.625, 0.1996], ["Si", 0.0, 0.25, 0.1597], ["Si", 0.25, 0.0, 0.1597], ["Si", 0.0, 0.75, 0.1597], ["Si", 0.25, 0.5, 0.1597], ["Si", 0.5, 0.25, 0.1597], ["Si", 0.75, 0.0, 0.1597], ["Si", 0.5, 0.75, 0.1597], ["Si", 0.75, 0.5, 0.1597], ["Si", 0.125, 0.125, 0.1198], ["Si", 0.375, 0.375, 0.1198], ["Si", 0.125, 0.625, 0.1198], ["Si", 0.375, 0.875, 0.1198], ["Si", 0.625, 0.125, 0.1198], ["Si", 0.875, 0.375, 0.1198], ["Si", 0.625, 0.625, 0.1198], ["Si", 0.875, 0.875, 0.1198], ["Si", 0.9999, 0.0036, 0.0782], ["Si", 0.2481, 0.2491, 0.0781], ["Si", 0.0063, 0.495, 0.0819], ["Si", 0.2556, 0.7456, 0.08], ["Si", 0.4998, 0.9978, 0.0791], ["Si", 0.7483, 0.2519, 0.0789], ["Si", 0.4991, 0.5008, 0.0787], ["Si", 0.7484, 0.7527, 0.0802], ["Si", 0.118, 0.3726, 0.0372], ["Si", 0.3747, 0.1228, 0.0382], ["Si", 0.1312, 0.8719, 0.0417], ["Si", 0.3797, 0.6252, 0.0363], ["Si", 0.6216, 0.3784, 0.038], ["Si", 0.8726, 0.1302, 0.0372], ["Si", 0.6235, 0.8717, 0.0379], ["Si", 0.8875, 0.629, 0.0462], ["Si", 0.9587, 0.2808, 0.9934], ["Si", 0.2695, 0.9688, 0.9993], ["Si", 0.0263, 0.728, 0.0033], ["Si", 0.2292, 0.5206, 0.9994], ["Si", 0.5189, 0.2304, 0.9973], ["Si", 0.7265, 0.0216, 0.0005], ["Si", 0.4877, 0.7646, 0.993], ["Si", 0.771, 0.5039, 0.0075], ["N", 0.8363, 0.6022, 0.5274], ["Mg", 0.8719, 0.4352, 0.5536], ["N", 0.0036, 0.8679, 0.6638], ["O", 0.9913, 0.1585, 0.4914], ["La", 0.6267, 0.3598, 0.8573], ["Mg", 0.5752, 0.7917, 0.8907], ["Mg", 0.9787, 0.6225, 0.7853], ["O", 0.0377, 0.2178, 0.6484], ["La", 0.0701, 0.1575, 0.7927], ["O", 0.715, 0.9445, 0.6255], ["N", 0.417, 0.4369, 0.661], ["O", 0.9663, 0.7822, 0.9634], ["N", 0.7148, 0.6816, 0.6784], ["O", 0.8638, 0.4027, 0.9852], ["Mg", 0.7984, 0.9616, 0.5714], ["O", 0.6357, 0.5224, 0.6089], ["N", 0.6982, 0.1136, 0.8808], ["Mg", 0.292, 0.6869, 0.5891], ["N", 0.969, 0.2633, 0.8425], ["O", 0.6823, 0.8038, 0.5574], ["O", 0.1949, 0.0029, 0.5995], ["O", 0.0365, 0.3958, 0.5261], ["Mg", 0.0461, 0.5634, 0.6218], ["Mg", 0.3444, 0.4199, 0.906], ["Mg", 0.0602, 0.879, 0.609], ["Mg", 0.5818, 0.82, 0.7952], ["Mg", 0.9688, 0.766, 0.4412], ["Mg", 0.5869, 0.8354, 0.6049], ["Mg", 0.0697, 0.9065, 0.8548], ["O", 0.2662, 0.7382, 0.7081], ["O", 0.6307, 0.6194, 0.4116], ["Mg", 0.2071, 0.1641, 0.6311], ["O", 0.5837, 0.6996, 0.8406], ["Mg", 0.3588, 0.8918, 0.4805], ["Mg", 0.8777, 0.3754, 0.7942], ["O", 0.5316, 0.7244, 0.9483], ["Mg", 0.6814, 0.2127, 0.5722], ["Mg", 0.6031, 0.7884, 0.7146], ["Mg", 0.6615, 0.0442, 0.6712], ["O", 0.1285, 0.6284, 0.9847], ["N", 0.2784, 0.0464, 0.5081], ["Mg", 0.8009, 0.9756, 0.9053], ["N", 0.4515, 0.2298, 0.7458], ["Mg", 0.3972, 0.6042, 0.5234], ["Mg", 0.0256, 0.3737, 0.6895], ["Mg", 0.3421, 0.6707, 0.7588], ["O", 0.7687, 0.2822, 0.4444], ["O", 0.4753, 0.9857, 0.4478], ["O", 0.3024, 0.1207, 0.6754], ["Mg", 0.365, 0.3857, 0.6067], ["O", 0.2673, 0.4703, 0.9561], ["O", 0.9755, 0.9978, 0.8939], ["O", 0.7268, 0.6011, 0.9739], ["Mg", 0.7523, 0.7606, 0.5066], ["O", 0.9964, 0.7647, 0.8253], ["Mg", 0.8164, 0.143, 0.8339], ["La", 0.3292, 0.896, 0.6657], ["O", 0.7528, 0.7931, 0.9011], ["Mg", 0.2977, 0.1877, 0.8459], ["Mg", 0.3146, 0.8759, 0.8443], ["Mg", 0.3727, 0.1837, 0.5519], ["Mg", 0.1425, 0.4202, 0.7678], ["N", 0.0958, 0.5377, 0.6761], ["Mg", 0.6788, 0.9708, 0.4552], ["N", 0.184, 0.7985, 0.8925], ["N", 0.7695, 0.7956, 0.4479], ["O", 0.1076, 0.7055, 0.5893], ["O", 0.328, 0.5217, 0.5709], ["Mg", 0.1666, 0.6612, 0.8409], ["Mg", 0.1473, 0.0928, 0.4662], ["O", 0.521, 0.6964, 0.756], ["N", 0.9492, 0.4702, 0.4457], ["Mg", 0.9896, 0.5542, 0.4956], ["O", 0.2059, 0.0233, 0.8342], ["O", 0.4626, 0.2664, 0.9528], ["N", 0.0052, 0.2564, 0.9471], ["N", 0.7486, 0.3374, 0.6686], ["Mg", 0.2773, 0.5374, 0.6907], ["Mg", 0.5953, 0.1485, 0.9277], ["O", 0.4287, 0.2892, 0.5061], ["N", 0.7965, 0.0719, 0.7095], ["N", 0.8034, 0.5561, 0.7927], ["Mg", 0.4215, 0.5893, 0.8465], ["O", 0.3789, 0.8687, 0.9824], ["Mg", 0.5456, 0.3805, 0.5395], ["Mg", 0.8007, 0.6619, 0.734], ["Mg", 0.6757, 0.6147, 0.5622], ["Mg", 0.2043, 0.6828, 0.4763], ["Mg", 0.321, 0.89, 0.9235], ["O", 0.0025, 0.949, 0.441], ["O", 0.7318, 0.3278, 0.5281], ["Mg", 0.9047, 0.8459, 0.7819], ["N", 0.1093, 0.6492, 0.4166], ["O", 0.9694, 0.7309, 0.7419], ["O", 0.7792, 0.9498, 0.9624], ["La", 0.9943, 0.0542, 0.6961], ["O", 0.4996, 0.4919, 0.8945], ["O", 0.2894, 0.7921, 0.4388], ["N", 0.4283, 0.761, 0.6227], ["Mg", 0.8208, 0.8267, 0.6598], ["Mg", 0.549, 0.0436, 0.8506], ["Mg", 0.1592, 0.6167, 0.9177], ["O", 0.3129, 0.769, 0.5244], ["O", 0.0412, 0.7273, 0.493], ["Mg", 0.785, 0.77, 0.9576], ["Mg", 0.5857, 0.36, 0.6388], ["O", 0.7321, 0.2561, 0.7937], ["Mg", 0.1217, 0.4047, 0.8545], ["O", 0.4499, 0.9214, 0.8827], ["Mg", 0.6139, 0.5531, 0.9321], ["O", 0.2275, 0.304, 0.8064], ["O", 0.7607, 0.0239, 0.5038], ["Mg", 0.4654, 0.0485, 0.741], ["N", 0.9894, 0.31, 0.745], ["Mg", 0.8039, 0.1977, 0.4931], ["Mg", 0.3516, 0.3988, 0.4656], ["Mg", 0.5615, 0.196, 0.7898], ["Mg", 0.2088, 0.4238, 0.5415], ["Mg", 0.3902, 0.1511, 0.4715], ["Mg", 0.3827, 0.3715, 0.7776], ["O", 0.4926, 0.4543, 0.4376], ["O", 0.257, 0.5347, 0.8726], ["N", 0.6241, 0.1252, 0.9846], ["O", 0.0115, 0.5326, 0.8962], ["Mg", 0.9099, 0.4143, 0.9243], ["O", 0.8933, 0.0175, 0.7961], ["Mg", 0.6153, 0.5808, 0.7908], ["La", 0.2254, 0.2293, 0.9587], ["O", 0.8444, 0.1599, 0.5843], ["La", 0.0462, 0.1528, 0.5609], ["O", 0.5661, 0.5503, 0.5193], ["O", 0.3166, 0.7229, 0.8142], ["O", 0.2607, 0.5221, 0.4937], ["La", 0.7176, 0.4827, 0.4678], ["N", 0.5649, 0.0043, 0.7916], ["Mg", 0.8749, 0.2787, 0.63], ["O", 0.2906, 0.4962, 0.7471], ["Mg", 0.0695, 0.9024, 0.9331], ["O", 0.1226, 0.1118, 0.4065], ["O", 0.7363, 0.8222, 0.7594], ["N", 0.2368, 0.2625, 0.448], ["O", 0.0868, 0.5211, 0.8109], ["N", 0.5134, 0.2645, 0.5876], ["La", 0.8453, 0.6355, 0.8627], ["N", 0.9815, 0.9283, 0.5531], ["O", 0.5236, 0.9454, 0.6963], ["Mg", 0.3874, 0.2756, 0.6945], ["Mg", 0.935, 0.9758, 0.4957], ["Mg", 0.9839, 0.738, 0.5467], ["O", 0.2334, 0.2718, 0.5806], ["O", 0.7527, 0.4735, 0.9016], ["Mg", 0.7351, 0.007, 0.7622], ["Mg", 0.7861, 0.2604, 0.722], ["O", 0.4737, 0.2088, 0.8444], ["N", 0.2078, 0.0117, 0.9561], ["Mg", 0.5186, 0.6039, 0.646], ["N", 0.6379, 0.1059, 0.4141], ["Mg", 0.7734, 0.5188, 0.6487], ["Mg", 0.0796, 0.7163, 0.6973], ["O", 0.2288, 0.2731, 0.8932], ["Mg", 0.014, 0.1743, 0.8937], ["Mg", 0.218, 0.9182, 0.5465], ["O", 0.9106, 0.4527, 0.6086], ["Mg", 0.0512, 0.3278, 0.4693], ["O", 0.4998, 0.4617, 0.811]]}, "definitions": "The barrier for holes is the channel's valence edge less the insulator's, and that for electrons is the insulator's conduction edge less the channel's. By our own rule, the glass's valence edge passes over one filled level for every 20 anions, which in oxides usually puts it 0.2 to 0.7 eV under the highest, and with nitrogen can put it further. Its conduction edge passes over up to as many empty levels that are spread over fewer than ten atoms.", "run_times": ["r²SCAN and HSE06 on the channel's crystal in our DFT code (8 atoms): 26 s on 16 vCPUs (Intel Xeon).", "melt, quench and vibrations of the glass with PET-MAD, 6 runs (132 atoms): 1,288 to 1,425 s each on 4 vCPUs (Intel Xeon).", "r²SCAN relaxation of the glass in our DFT code, 6 runs (132 atoms): 103 to 543 s each on 16 vCPUs (AMD EPYC).", "levels of the glass in our DFT code, once with HSE06 and twice with dielectric-dependent PBE0, 6 runs (132 atoms): 415 to 891 s each on 16 vCPUs (AMD EPYC, Intel Xeon).", "melt and quench of the insulator on the channel with PET-MAD, 10 runs (253 atoms): 790 to 1,354 s each on 16 vCPUs (AMD EPYC, Intel Xeon).", "r²SCAN relaxation of the stack in our DFT code, 10 runs (253 atoms): 148 to 351 s each on 16 vCPUs (AMD EPYC)."]}